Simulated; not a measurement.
{"formula": "CaTa4S8", "space_group": "P6_3/mmc", "property": "relaxed structure and formation energy", "method": {"name": "r²SCAN", "program": "dft", "known_error": "On compounds other than oxides and halides in our tests, it missed measured formation enthalpies by 0.06 eV per atom and volumes by 1.6% on average. Its competing phases and elements may have used any of our builds. Put on one zero, their energies agreed within 0.13 meV per atom in nine of ten, but about one magnetic run in fifty ended in another state."}, "notes": ["A learned potential took the relaxation's first steps, and DFT finished it. No distortion of lower symmetry was looked for, except any that an order of spins or orbitals brings, so the crystal may be unstable against one.", "The values with spin–orbit coupling rest on a further run, with no atom moved. All the others leave it out.", "The hull is built from a list of measured and predicted phases of these elements, in the same method. Most of those were relaxed by a learned potential and then loosely by DFT, which in a few left the potential's cell as it was.", "In our tests the cohesive energies of 22 transition metals missed by 0.4 eV per atom on average, and a compound carries its elements' errors in proportion.", "A label such as Ta1 counts that element's sites, in the structure's order.", "The formation energy is relative to fcc Ca, bcc Ta and orthorhombic S₈.", "Our list of phases has no other structure of this formula, so none was compared."], "caution": "Some of these results are doubtful; see the notes after them.", "values": {"formation_energy_eV_per_atom": -1.472, "energy_above_hull_meV_per_atom": 0, "cohesive_energy_eV_per_atom": 5.9, "band_gap_eV": 0.0, "states_at_fermi_level_per_eV_per_atom": 0.28, "unenhanced_sommerfeld_coefficient_mJ_per_K2_per_mol_of_atoms": 0.66, "density_g_per_cm3": 6.14, "volume_Å3_per_atom": 21.22, "magnetic_order": "none", "formation_energy_with_spin_orbit_eV_per_atom": -1.467, "band_gap_with_spin_orbit_eV": 0.0, "states_at_fermi_level_with_spin_orbit_per_eV_per_atom": 0.29, "dimensions_of_bonding": 3, "is_polar": false, "nearest_neighbours_Å": {"Ta–S": 2.44, "Ca–S": 2.81}, "neighbours": {"Ca": "6 S at 2.81 Å", "Ta1": "6 S at 2.48 Å and 6 Ta at 3.35 Å [TaS₆ trigonal prism]", "Ta2": "6 S (2 at 2.44 and 4 at 2.49 Å) and 4 Ta (2 at 3.20 and 2 at 3.35 Å) [TaS₆ trigonal prism]", "S1": "3 Ta at 2.44 Å", "S2": "3 Ta (1 at 2.48 and 2 at 2.49 Å) and 1 Ca at 2.81 Å"}, "shortest_distances_of_other_pairs_Å": {"Ca–Ta": 3.55}, "lowest_mixture_of_other_formulas": [{"formula": "CaTa3S6", "space_group": "P6_3/mcm", "share_of_atoms": 0.769, "formation_energy_eV_per_atom": -1.543, "structure_is_by_analogy": true}, {"formula": "TaS2", "space_group": "P6_3/mmc", "share_of_atoms": 0.231, "formation_energy_eV_per_atom": -1.2, "structure_is_from": "the Materials Project"}], "energy_above_that_mixture_meV_per_atom": -8}, "structure": {"cell": {"a": 6.694, "c": 14.22}, "sites": [["Ca", "2a", 0, 0, 0], ["Ta", "2b", 0, 0, 0.25], ["Ta", "6h", 0.4928, 0.9856, 0.25], ["S", "4f", "1/3", "2/3", 0.1375], ["S", "12k", 0.1685, 0.337, 0.6421]], "relaxed_in": "r²SCAN", "before_relaxation": {"source": "a guess, made by putting other elements into another crystal's structure, and relaxing or resizing it with learned potentials", "space_group": "P6_3/mmc", "cell": {"a": 6.696, "c": 14.37}, "sites": [["Ca", "2a", 0, 0, 0], ["Ta", "2b", 0, 0, 0.25], ["Ta", "6h", 0.496, 0.992, 0.25], ["S", "4f", "1/3", "2/3", 0.1407], ["S", "12k", 0.1675, 0.335, 0.6424]]}}, "notes_on_the_results": {"notes": ["The states at the Fermi level are averaged over about 0.1 eV. Its bands overlap so little that this average may be what gives it most of them, so they and the Sommerfeld coefficient are only rough.", "Through its 6 S, Ca shares faces with 2 Ta, and corners with 12 Ta. Through its 6 S, Ta1 shares faces with 2 Ca, and edges with 6 Ta. Through its 6 S, Ta2 shares edges with 6 Ta, and corners with 4 Ca.", "The relaxed crystal is itself among the listed phases, one built by analogy with a form of MnTa₄S₈.", "No lower state came from starting with parallel or opposed spins. The first, coarse run had moments, which died in the relaxation.", "It has no gap, as the valence and conduction bands overlap, by at least 0.11 eV.", "With spin–orbit coupling it has no gap, as the valence and conduction bands overlap by at least 0.08 eV. Without it there is none, as they overlap by at least 0.11 eV. The two overlaps come from different k-points, so a change in them needn't all be the coupling's."]}, "run_times": {"relaxation_and_ground_state": ["The learned potential PET-MAD, first guess at the structure, which DFT may not use (26 atoms): 12 s on 4 vCPUs (Intel Xeon).", "r²SCAN single point, 3 runs (26 atoms): from 17 s (81 k-points, light settings) to 32 s (32 k-points, spin-polarised) on 4 vCPUs (AMD EPYC), summing to 68 s.", "r²SCAN single point, 11 runs: from 9 s to 40 s (both of those: 26 atoms, 81 k-points, spin-polarised, light settings) on 16 vCPUs (AMD EPYC), summing to 4.0 min.", "r²SCAN relaxation, 2 runs (26 atoms, 108 k-points, spin-polarised, 5 steps): 29 to 42 s each on 16 vCPUs (AMD EPYC).", "r²SCAN single point with band energies, 4 runs (26 atoms, 108 k-points): from 15 s (bands at 24 k-points) to 39 s (bands at 150 k-points) on 16 vCPUs (AMD EPYC), summing to 85 s.", "r²SCAN single point with density of states (26 atoms, 50 k-points, 400-point k-mesh for the density of states): 18 s on 16 vCPUs (AMD EPYC).", "r²SCAN+SOC single point with density of states (26 atoms, 50 k-points, 400-point k-mesh for the density of states): 51 s on 16 vCPUs (AMD EPYC).", "r²SCAN+SOC single point with band energies (26 atoms, 50 k-points, bands at 11 k-points): 24 s on 16 vCPUs (AMD EPYC).", "Together these used 2.3 vCPU-hours."]}}